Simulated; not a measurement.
{"material": "amorphous Hf₀.₉Al₀.₁O₁.₁₉N₀.₅₁ on GaP", "family": "amorphous insulators on silicon, germanium and other cubic channels", "design": {"channel": "GaP", "host": "Hf", "guest": "Al", "share": 0.1, "nitrogen": 0.3}, "what": "one periodic stack of amorphous Hf₀.₉Al₀.₁O₁.₁₉N₀.₅₁ and GaP(001), with two interfaces", "formula": "Al5Ga48Hf42N27O63P40", "method": "A stack is periodic, with two abrupt interfaces on GaP(001), and has no native oxide, interlayer, hydrogen or fixed charge. Both of the channel's faces end in Ga. The insulator has just enough extra anions to take the electrons of the faces' cut bonds. The insulator was melted and quenched between the faces by the learned potential PET-MAD, with every mass set to 25 u, under restraints that keep the channel whole, its back bonds free of anions, the anions apart and the film unpolarised. Then r²SCAN relaxed it for up to about eight steps at one k-point, with the channel's inner planes held, and lined up the two sides by the potentials at their atoms. The insulator's edges are medians over 6 cells of the glass alone, which PET-MAD quenched and r²SCAN relaxed. They are from PBE0 with 1/ε∞ of exact exchange, in one snapshot of PET-MAD's zero-point and 300 K vibrations. The channel's edges are HSE06's at r²SCAN's lattice, with the valence edge raised as spin–orbit coupling raises r²SCAN's. The code is our DFT code, but for the channel's lattice and spin–orbit shift and the glass's ε∞, which are VASP's.", "check_against_measurements": {"summary": "This method failed its check, against internal photoemission from one group on 12 channels and photoemission from seven groups on silicon. Between channels, a change in the insulator's conduction edge over the channel's valence edge was 0.68 eV off (root mean square), where 0.5 was allowed and predicting no change gives 0.70. A change of insulator was 0.69 eV off for electrons, against 0.64, and 0.87 for holes, against 0.92. Without silica, both were about twice as far off as predicting no change. Against internal photoemission, the conduction edges of insulators other than silica lay 0.5 eV too low on silicon, on average, and 0.5 eV too high on germanium. Barriers for holes were 0.7 eV too high on average, and Al₂O₃'s and HfO₂'s on silicon 0.9 to 2.3 eV too high. Nine of the alloy channels weren't compared, SiGe among them. The channel's gap, which the barrier for electrons subtracts, is unchecked, as are the density, the permittivity and the bonds.", "properties": {}}, "caveats": ["The potential feels no long-range field, and it sets where the ions near the interface end up, and so the interface's dipole. Melting eight pairs again in r²SCAN moved their mean barriers by up to 0.7 eV, and the standard errors leave that out.", "A stack has a gap if r²SCAN gives it over 0.3 eV at its one k-point. The others are averaged in, and the mean is unsound if they are the majority.", "By our own rule, a cell is partly crystallised if its cations' strongest Bragg peak is over half a perfect crystal's. Glassy ones have 0.15 to 0.4 of it, and some lie between.", "The hybrid's gaps of these glasses can miss those of real films by about 2 eV either way. Silica's is 9.9 eV against a measured 8.9 (Afanas'ev and Stesmans, 2000)."], "this_stack": {"electron_barrier_ev": 0.368, "hole_barrier_ev": 1.776, "r2scan_gap_at_one_k_point_ev": 2.267}, "mean_of_all_stacks": {"electron_barrier_ev": 0.729, "hole_barrier_ev": 1.415, "percent_with_a_gap": 100.0}, "partly_crystallised": false, "strongest_bragg_peak_of_the_cations": 0.356, "mean_atom_of_the_channel_faces": {"bonds_to_insulator_anions": 2.0, "bonds_to_insulator_cations": 0.188, "bonds_along_the_face": 0.0, "share_with_under_four_bonds": 0.0}, "largest_force_left_ev_angstrom": 0.13, "quench_ps": 13.8, "structure_from_learned_potential": {"lattice_angstrom": [[10.9, 0.0, 0.0], [0.0, 10.9, 0.0], [0.0, 0.0, 31.394]], "sites_fractional": [["Ga", 0.9725, 0.9902, 0.4394], ["Ga", 0.2807, 0.2628, 0.4348], ["Ga", 0.0228, 0.4988, 0.4357], ["Ga", 0.2236, 0.7338, 0.4372], ["Ga", 0.5342, 0.0307, 0.4362], ["Ga", 0.7564, 0.2447, 0.4281], ["Ga", 0.4607, 0.4988, 0.442], ["Ga", 0.7487, 0.7594, 0.4334], ["P", 0.1309, 0.3663, 0.3911], ["P", 0.3869, 0.127, 0.3915], ["P", 0.1233, 0.8841, 0.3962], ["P", 0.3649, 0.6267, 0.3915], ["P", 0.622, 0.3883, 0.3959], ["P", 0.8785, 0.1199, 0.3881], ["P", 0.625, 0.8812, 0.39], ["P", 0.8719, 0.6141, 0.3943], ["Ga", 0.0017, 0.2506, 0.3466], ["Ga", 0.2519, 0.0007, 0.3497], ["Ga", 0.999, 0.7502, 0.3509], ["Ga", 0.2495, 0.4991, 0.3468], ["Ga", 0.5062, 0.2581, 0.3487], ["Ga", 0.7496, 0.999, 0.3452], ["Ga", 0.4962, 0.7503, 0.3483], ["Ga", 0.7484, 0.4994, 0.3484], ["P", 0.125, 0.125, 0.3038], ["P", 0.375, 0.375, 0.3038], ["P", 0.125, 0.625, 0.3038], ["P", 0.375, 0.875, 0.3038], ["P", 0.625, 0.125, 0.3038], ["P", 0.875, 0.375, 0.3038], ["P", 0.625, 0.625, 0.3038], ["P", 0.875, 0.875, 0.3038], ["Ga", 0.0, 0.0, 0.2604], ["Ga", 0.25, 0.25, 0.2604], ["Ga", 0.0, 0.5, 0.2604], ["Ga", 0.25, 0.75, 0.2604], ["Ga", 0.5, 0.0, 0.2604], ["Ga", 0.75, 0.25, 0.2604], ["Ga", 0.5, 0.5, 0.2604], ["Ga", 0.75, 0.75, 0.2604], ["P", 0.125, 0.375, 0.217], ["P", 0.375, 0.125, 0.217], ["P", 0.125, 0.875, 0.217], ["P", 0.375, 0.625, 0.217], ["P", 0.625, 0.375, 0.217], ["P", 0.875, 0.125, 0.217], ["P", 0.625, 0.875, 0.217], ["P", 0.875, 0.625, 0.217], ["Ga", 0.0, 0.25, 0.1736], ["Ga", 0.25, 0.0, 0.1736], ["Ga", 0.0, 0.75, 0.1736], ["Ga", 0.25, 0.5, 0.1736], ["Ga", 0.5, 0.25, 0.1736], ["Ga", 0.75, 0.0, 0.1736], ["Ga", 0.5, 0.75, 0.1736], ["Ga", 0.75, 0.5, 0.1736], ["P", 0.125, 0.125, 0.1302], ["P", 0.375, 0.375, 0.1302], ["P", 0.125, 0.625, 0.1302], ["P", 0.375, 0.875, 0.1302], ["P", 0.625, 0.125, 0.1302], ["P", 0.875, 0.375, 0.1302], ["P", 0.625, 0.625, 0.1302], ["P", 0.875, 0.875, 0.1302], ["Ga", 0.0022, 0.999, 0.0857], ["Ga", 0.2497, 0.2513, 0.0887], ["Ga", 0.0019, 0.4956, 0.0855], ["Ga", 0.2557, 0.747, 0.0871], ["Ga", 0.5071, 0.9967, 0.0879], ["Ga", 0.7544, 0.2511, 0.0832], ["Ga", 0.5083, 0.4977, 0.0856], ["Ga", 0.7542, 0.7465, 0.0872], ["P", 0.1363, 0.3743, 0.0414], ["P", 0.3794, 0.1277, 0.0489], ["P", 0.1357, 0.8749, 0.045], ["P", 0.3881, 0.6294, 0.0438], ["P", 0.6411, 0.3882, 0.0384], ["P", 0.8854, 0.1251, 0.0366], ["P", 0.6352, 0.876, 0.0438], ["P", 0.8812, 0.625, 0.0426], ["Ga", 0.0503, 0.2209, 0.9973], ["Ga", 0.2692, 0.9994, 0.0036], ["Ga", 0.0251, 0.7385, 0.0015], ["Ga", 0.2677, 0.5066, 0.9999], ["Ga", 0.4929, 0.2628, 0.0081], ["Ga", 0.7953, 0.9576, 0.9995], ["Ga", 0.508, 0.7535, 0.9974], ["Ga", 0.7386, 0.5514, 0.989], ["Hf", 0.4532, 0.4641, 0.7469], ["Hf", 0.6918, 0.0989, 0.6003], ["Al", 0.2717, 0.7593, 0.9447], ["O", 0.8128, 0.4137, 0.7327], ["Hf", 0.2015, 0.1704, 0.5975], ["N", 0.8103, 0.1962, 0.5619], ["N", 0.8139, 0.0747, 0.6542], ["O", 0.2836, 0.119, 0.8069], ["O", 0.195, 0.9855, 0.6395], ["O", 0.4786, 0.986, 0.8866], ["N", 0.1557, 0.0979, 0.9679], ["O", 0.0547, 0.4233, 0.4923], ["Hf", 0.0474, 0.8175, 0.7549], ["Hf", 0.0476, 0.5066, 0.9328], ["Hf", 0.4922, 0.3254, 0.5905], ["Al", 0.9258, 0.1984, 0.6686], ["Hf", 0.6423, 0.0118, 0.7554], ["O", 0.7334, 0.9373, 0.5676], ["O", 0.8813, 0.346, 0.6516], ["O", 0.6367, 0.4388, 0.9189], ["Hf", 0.7025, 0.4027, 0.6767], ["N", 0.5284, 0.181, 0.9568], ["Hf", 0.5493, 0.724, 0.6949], ["N", 0.0516, 0.5446, 0.8693], ["Hf", 0.7069, 0.3895, 0.8607], ["O", 0.519, 0.0583, 0.8026], ["O", 0.3112, 0.7579, 0.4849], ["O", 0.5249, 0.5998, 0.4847], ["Hf", 0.8806, 0.2767, 0.7684], ["O", 0.7217, 0.6952, 0.5694], ["O", 0.6571, 0.7782, 0.8806], ["N", 0.4642, 0.9765, 0.4868], ["O", 0.8966, 0.7641, 0.8722], ["O", 0.8418, 0.2855, 0.4799], ["Hf", 0.2592, 0.4713, 0.8531], ["Hf", 0.07, 0.8901, 0.5917], ["O", 0.094, 0.6402, 0.4626], ["O", 0.2307, 0.1897, 0.4898], ["N", 0.9336, 0.0372, 0.4958], ["O", 0.0833, 0.2016, 0.6478], ["N", 0.0968, 0.3134, 0.5719], ["O", 0.9888, 0.7883, 0.5419], ["O", 0.3393, 0.2239, 0.8889], ["Hf", 0.2665, 0.6155, 0.6893], ["O", 0.7573, 0.1456, 0.7574], ["O", 0.8792, 0.6187, 0.6813], ["N", 0.6366, 0.6732, 0.9628], ["O", 0.2058, 0.5526, 0.6315], ["O", 0.6806, 0.8593, 0.7174], ["Hf", 0.0302, 0.6034, 0.523], ["O", 0.3925, 0.3935, 0.9781], ["N", 0.2739, 0.1705, 0.7182], ["O", 0.8684, 0.5859, 0.944], ["O", 0.3175, 0.0315, 0.5695], ["Hf", 0.825, 0.6383, 0.6215], ["Hf", 0.1321, 0.064, 0.697], ["O", 0.7065, 0.5049, 0.6267], ["N", 0.0092, 0.1966, 0.7248], ["O", 0.0192, 0.319, 0.9464], ["O", 0.9693, 0.555, 0.5897], ["O", 0.2396, 0.6461, 0.8253], ["N", 0.1552, 0.6333, 0.9706], ["O", 0.2207, 0.7915, 0.589], ["O", 0.8885, 0.8426, 0.4518], ["N", 0.4105, 0.6525, 0.7428], ["Hf", 0.8219, 0.9001, 0.6733], ["O", 0.2132, 0.5538, 0.5427], ["N", 0.3799, 0.8827, 0.9734], ["O", 0.6275, 0.4153, 0.5391], ["O", 0.5802, 0.2646, 0.8555], ["O", 0.6868, 0.7713, 0.6434], ["Hf", 0.3748, 0.8955, 0.6132], ["Hf", 0.9637, 0.1977, 0.5274], ["Hf", 0.0501, 0.42, 0.624], ["O", 0.3179, 0.4394, 0.7063], ["O", 0.552, 0.3257, 0.7185], ["Hf", 0.9582, 0.5483, 0.7335], ["O", 0.3347, 0.2804, 0.5576], ["Hf", 0.6869, 0.2554, 0.5171], ["N", 0.4933, 0.0402, 0.7168], ["N", 0.4671, 0.7782, 0.5677], ["N", 0.92, 0.8594, 0.9678], ["N", 0.3521, 0.3908, 0.4678], ["Hf", 0.4456, 0.1984, 0.6892], ["O", 0.0837, 0.4428, 0.6914], ["O", 0.5474, 0.9616, 0.6188], ["O", 0.3657, 0.226, 0.6323], ["N", 0.9128, 0.6889, 0.7771], ["O", 0.697, 0.9384, 0.9487], ["N", 0.5546, 0.1704, 0.5548], ["O", 0.8602, 0.5721, 0.5043], ["Hf", 0.161, 0.3308, 0.7346], ["O", 0.038, 0.0949, 0.891], ["O", 0.6984, 0.5618, 0.8389], ["Hf", 0.0876, 0.7358, 0.8572], ["Hf", 0.1518, 0.2322, 0.9062], ["N", 0.1577, 0.8278, 0.9082], ["Hf", 0.5354, 0.6141, 0.8951], ["O", 0.9338, 0.8223, 0.628], ["Al", 0.6262, 0.8238, 0.5906], ["O", 0.1364, 0.3174, 0.8495], ["O", 0.6083, 0.2619, 0.6398], ["Hf", 0.3278, 0.6288, 0.5869], ["N", 0.358, 0.3831, 0.7956], ["Al", 0.3683, 0.7042, 0.797], ["Hf", 0.7838, 0.7209, 0.8236], ["O", 0.0847, 0.8624, 0.8127], ["Hf", 0.8407, 0.8798, 0.5143], ["O", 0.3825, 0.8649, 0.797], ["Hf", 0.3949, 0.1141, 0.521], ["O", 0.4447, 0.4981, 0.5968], ["O", 0.2136, 0.4203, 0.9179], ["N", 0.6831, 0.7763, 0.4906], ["N", 0.0404, 0.4145, 0.7756], ["O", 0.6039, 0.554, 0.7035], ["Hf", 0.3459, 0.0179, 0.7614], ["O", 0.9665, 0.9292, 0.7124], ["O", 0.4836, 0.7005, 0.8373], ["Hf", 0.4785, 0.794, 0.5011], ["N", 0.4308, 0.4702, 0.8759], ["Hf", 0.4658, 0.3369, 0.9217], ["Hf", 0.0562, 0.9662, 0.9327], ["Hf", 0.5214, 0.0014, 0.9455], ["Al", 0.0081, 0.4103, 0.8338], ["Hf", 0.4132, 0.2253, 0.8292], ["N", 0.8618, 0.3271, 0.8329], ["O", 0.121, 0.6716, 0.7237], ["O", 0.0633, 0.062, 0.5703], ["Hf", 0.6867, 0.5933, 0.5184], ["N", 0.3906, 0.7351, 0.6562], ["O", 0.6862, 0.8735, 0.803], ["O", 0.6344, 0.1594, 0.4607], ["Hf", 0.5297, 0.8843, 0.8393], ["Hf", 0.783, 0.7641, 0.9298], ["O", 0.3966, 0.677, 0.9265], ["O", 0.2006, 0.9271, 0.7348], ["Hf", 0.2259, 0.3779, 0.5162]]}, "structure_after_r2scan": {"lattice_angstrom": [[10.9, 0.0, 0.0], [0.0, 10.9, 0.0], [0.0, 0.0, 31.394]], "sites_fractional": [["Ga", 0.9651, 0.9848, 0.4385], ["Ga", 0.2696, 0.2597, 0.4338], ["Ga", 0.0119, 0.4964, 0.4353], ["Ga", 0.2141, 0.7281, 0.4361], ["Ga", 0.5224, 0.0248, 0.4354], ["Ga", 0.7473, 0.2401, 0.4278], ["Ga", 0.4491, 0.4928, 0.4417], ["Ga", 0.742, 0.7581, 0.432], ["P", 0.1241, 0.3663, 0.3905], ["P", 0.3798, 0.1262, 0.3907], ["P", 0.1181, 0.8816, 0.3956], ["P", 0.3584, 0.6234, 0.3908], ["P", 0.616, 0.3858, 0.3957], ["P", 0.8741, 0.1188, 0.3878], ["P", 0.6189, 0.8804, 0.3891], ["P", 0.8659, 0.6127, 0.3935], ["Ga", 0.9983, 0.2479, 0.3462], ["Ga", 0.2485, 0.9982, 0.3492], ["Ga", 0.996, 0.7479, 0.3506], ["Ga", 0.2458, 0.4958, 0.3463], ["Ga", 0.503, 0.2548, 0.3484], ["Ga", 0.7467, 0.9972, 0.3451], ["Ga", 0.4929, 0.747, 0.3481], ["Ga", 0.7445, 0.4962, 0.348], ["P", 0.125, 0.125, 0.3038], ["P", 0.375, 0.375, 0.3038], ["P", 0.125, 0.625, 0.3038], ["P", 0.375, 0.875, 0.3038], ["P", 0.625, 0.125, 0.3038], ["P", 0.875, 0.375, 0.3038], ["P", 0.625, 0.625, 0.3038], ["P", 0.875, 0.875, 0.3038], ["Ga", 0.0, 0.0, 0.2604], ["Ga", 0.25, 0.25, 0.2604], ["Ga", 0.0, 0.5, 0.2604], ["Ga", 0.25, 0.75, 0.2604], ["Ga", 0.5, 0.0, 0.2604], ["Ga", 0.75, 0.25, 0.2604], ["Ga", 0.5, 0.5, 0.2604], ["Ga", 0.75, 0.75, 0.2604], ["P", 0.125, 0.375, 0.217], ["P", 0.375, 0.125, 0.217], ["P", 0.125, 0.875, 0.217], ["P", 0.375, 0.625, 0.217], ["P", 0.625, 0.375, 0.217], ["P", 0.875, 0.125, 0.217], ["P", 0.625, 0.875, 0.217], ["P", 0.875, 0.625, 0.217], ["Ga", 0.0, 0.25, 0.1736], ["Ga", 0.25, 0.0, 0.1736], ["Ga", 0.0, 0.75, 0.1736], ["Ga", 0.25, 0.5, 0.1736], ["Ga", 0.5, 0.25, 0.1736], ["Ga", 0.75, 0.0, 0.1736], ["Ga", 0.5, 0.75, 0.1736], ["Ga", 0.75, 0.5, 0.1736], ["P", 0.125, 0.125, 0.1302], ["P", 0.375, 0.375, 0.1302], ["P", 0.125, 0.625, 0.1302], ["P", 0.375, 0.875, 0.1302], ["P", 0.625, 0.125, 0.1302], ["P", 0.875, 0.375, 0.1302], ["P", 0.625, 0.625, 0.1302], ["P", 0.875, 0.875, 0.1302], ["Ga", 0.0006, 0.999, 0.0857], ["Ga", 0.2483, 0.2522, 0.0888], ["Ga", 0.0008, 0.4955, 0.0855], ["Ga", 0.2547, 0.7471, 0.087], ["Ga", 0.506, 0.9972, 0.0879], ["Ga", 0.7529, 0.2518, 0.0833], ["Ga", 0.5068, 0.498, 0.0854], ["Ga", 0.753, 0.747, 0.0871], ["P", 0.1324, 0.3722, 0.041], ["P", 0.3755, 0.1267, 0.0491], ["P", 0.1325, 0.874, 0.0446], ["P", 0.3833, 0.6266, 0.0431], ["P", 0.6382, 0.3872, 0.0379], ["P", 0.8809, 0.1217, 0.0367], ["P", 0.6297, 0.873, 0.0432], ["P", 0.8776, 0.6231, 0.0423], ["Ga", 0.0421, 0.2186, 0.9975], ["Ga", 0.2649, 0.0004, 0.0032], ["Ga", 0.0206, 0.7359, 0.0012], ["Ga", 0.2619, 0.5034, 0.9986], ["Ga", 0.4878, 0.2617, 0.008], ["Ga", 0.789, 0.955, 0.9991], ["Ga", 0.5006, 0.7506, 0.9961], ["Ga", 0.7334, 0.5487, 0.9888], ["Hf", 0.434, 0.4503, 0.7481], ["Hf", 0.6697, 0.0865, 0.5994], ["Al", 0.2639, 0.7572, 0.9453], ["O", 0.7883, 0.3954, 0.7339], ["Hf", 0.1717, 0.1521, 0.5967], ["N", 0.785, 0.1821, 0.5606], ["N", 0.7912, 0.0586, 0.653], ["O", 0.2659, 0.108, 0.8075], ["O", 0.1711, 0.9679, 0.6396], ["O", 0.469, 0.9864, 0.8864], ["N", 0.1501, 0.098, 0.9672], ["O", 0.0429, 0.4169, 0.4904], ["Hf", 0.0231, 0.8007, 0.754], ["Hf", 0.0366, 0.5012, 0.9335], ["Hf", 0.4558, 0.3002, 0.5938], ["Al", 0.901, 0.1831, 0.6685], ["Hf", 0.6217, 0.9979, 0.7553], ["O", 0.7109, 0.924, 0.5674], ["O", 0.8555, 0.3288, 0.6504], ["O", 0.63, 0.4337, 0.9202], ["Hf", 0.6814, 0.3911, 0.6761], ["N", 0.5205, 0.1747, 0.9572], ["Hf", 0.5229, 0.709, 0.6954], ["N", 0.0388, 0.5357, 0.8695], ["Hf", 0.6953, 0.3828, 0.8622], ["O", 0.5043, 0.0487, 0.8032], ["O", 0.2995, 0.753, 0.484], ["O", 0.515, 0.6028, 0.4807], ["Hf", 0.8596, 0.2611, 0.7695], ["O", 0.6973, 0.6801, 0.5675], ["O", 0.647, 0.7768, 0.8807], ["N", 0.4497, 0.9701, 0.4856], ["O", 0.8862, 0.755, 0.8713], ["O", 0.827, 0.2767, 0.4808], ["Hf", 0.2516, 0.4589, 0.8542], ["Hf", 0.0478, 0.8728, 0.5935], ["O", 0.0851, 0.6363, 0.4619], ["O", 0.2178, 0.1813, 0.4867], ["N", 0.921, 0.0329, 0.4941], ["O", 0.0575, 0.1833, 0.6473], ["N", 0.0697, 0.2995, 0.5712], ["O", 0.971, 0.7817, 0.541], ["O", 0.3268, 0.2238, 0.8885], ["Hf", 0.2415, 0.5974, 0.6892], ["O", 0.7378, 0.1307, 0.7562], ["O", 0.8463, 0.5809, 0.6789], ["N", 0.6318, 0.671, 0.9625], ["O", 0.1855, 0.5342, 0.6315], ["O", 0.6549, 0.8468, 0.7162], ["Hf", 0.0172, 0.6006, 0.522], ["O", 0.3875, 0.3895, 0.9779], ["N", 0.2483, 0.1539, 0.7182], ["O", 0.8609, 0.5832, 0.944], ["O", 0.2945, 0.0155, 0.5682], ["Hf", 0.7955, 0.62, 0.6199], ["Hf", 0.1071, 0.0471, 0.697], ["O", 0.6783, 0.4844, 0.6238], ["N", 0.985, 0.1826, 0.7241], ["O", 0.004, 0.3153, 0.9468], ["O", 0.9447, 0.5422, 0.5879], ["O", 0.2301, 0.6335, 0.827], ["N", 0.1487, 0.6302, 0.9696], ["O", 0.1985, 0.7756, 0.5883], ["O", 0.881, 0.8388, 0.4511], ["N", 0.3921, 0.6404, 0.7434], ["Hf", 0.7973, 0.8852, 0.6727], ["O", 0.1958, 0.543, 0.5428], ["N", 0.3719, 0.883, 0.973], ["O", 0.6251, 0.4162, 0.5281], ["O", 0.565, 0.2612, 0.8585], ["O", 0.6636, 0.7548, 0.6424], ["Hf", 0.3524, 0.8829, 0.6119], ["Hf", 0.9393, 0.1924, 0.5268], ["Hf", 0.0224, 0.4077, 0.6226], ["O", 0.2928, 0.4252, 0.7092], ["O", 0.5286, 0.3123, 0.719], ["Hf", 0.9318, 0.5313, 0.7328], ["O", 0.303, 0.2613, 0.5582], ["Hf", 0.6639, 0.2474, 0.5153], ["N", 0.4681, 0.0261, 0.718], ["N", 0.446, 0.7665, 0.5677], ["N", 0.9133, 0.8566, 0.9679], ["N", 0.3403, 0.3857, 0.4684], ["Hf", 0.4229, 0.1831, 0.6903], ["O", 0.0581, 0.4272, 0.6898], ["O", 0.5243, 0.9491, 0.6184], ["O", 0.3362, 0.2037, 0.6333], ["N", 0.8847, 0.6761, 0.7738], ["O", 0.6917, 0.9363, 0.9477], ["N", 0.5294, 0.1671, 0.5541], ["O", 0.853, 0.5707, 0.4992], ["Hf", 0.1324, 0.3142, 0.7327], ["O", 0.0245, 0.0879, 0.8923], ["O", 0.6852, 0.5549, 0.8401], ["Hf", 0.0791, 0.7264, 0.8585], ["Hf", 0.1389, 0.2279, 0.9073], ["N", 0.1505, 0.8249, 0.9081], ["Hf", 0.5285, 0.6099, 0.8969], ["O", 0.9101, 0.8016, 0.6288], ["Al", 0.605, 0.8101, 0.5903], ["O", 0.1205, 0.3088, 0.8499], ["O", 0.5798, 0.2443, 0.6414], ["Hf", 0.3113, 0.6149, 0.5882], ["N", 0.3537, 0.3698, 0.7996], ["Al", 0.3567, 0.694, 0.7985], ["Hf", 0.7683, 0.7133, 0.824], ["O", 0.0673, 0.843, 0.8115], ["Hf", 0.8267, 0.8796, 0.5134], ["O", 0.3692, 0.8543, 0.7975], ["Hf", 0.3698, 0.102, 0.5198], ["O", 0.4226, 0.4766, 0.5904], ["O", 0.2005, 0.412, 0.9191], ["N", 0.6725, 0.7773, 0.4882], ["N", 0.0199, 0.402, 0.7747], ["O", 0.5802, 0.5395, 0.7019], ["Hf", 0.3205, 0.0033, 0.7619], ["O", 0.941, 0.9141, 0.7121], ["O", 0.4725, 0.6937, 0.8386], ["Hf", 0.4653, 0.787, 0.5009], ["N", 0.4183, 0.4714, 0.8797], ["Hf", 0.4599, 0.3304, 0.9215], ["Hf", 0.0504, 0.9627, 0.9338], ["Hf", 0.5146, 0.9968, 0.9454], ["Al", 0.9938, 0.401, 0.8338], ["Hf", 0.4026, 0.2045, 0.8304], ["N", 0.8466, 0.3181, 0.8334], ["O", 0.0937, 0.6564, 0.7218], ["O", 0.0381, 0.0427, 0.5704], ["Hf", 0.6787, 0.5886, 0.5134], ["N", 0.3672, 0.7129, 0.6551], ["O", 0.6693, 0.8631, 0.8021], ["O", 0.624, 0.152, 0.4585], ["Hf", 0.5165, 0.877, 0.8403], ["Hf", 0.7763, 0.7633, 0.9294], ["O", 0.3935, 0.6789, 0.9292], ["O", 0.1771, 0.9118, 0.7349], ["Hf", 0.2095, 0.371, 0.5156]]}, "definitions": "The barrier for holes is the channel's valence edge less the insulator's, and that for electrons is the insulator's conduction edge less the channel's. By our own rule, the glass's valence edge passes over one filled level for every 20 anions, which in oxides usually puts it 0.2 to 0.7 eV under the highest, and with nitrogen can put it further. Its conduction edge passes over up to as many empty levels that are spread over fewer than ten atoms.", "run_times": ["r²SCAN and HSE06 on the channel's crystal in our DFT code (8 atoms): 15 s on 16 vCPUs (AMD EPYC).", "melt, quench and vibrations of the glass with PET-MAD, 6 runs (105 atoms): 884 to 3,028 s each on 4 vCPUs (AMD EPYC, Intel Xeon).", "r²SCAN relaxation of the glass in our DFT code, 6 runs (105 atoms): 165 to 512 s each on 16 vCPUs (AMD EPYC, Intel Xeon).", "levels of the glass in our DFT code, once with HSE06 and twice with dielectric-dependent PBE0, 6 runs (105 atoms): 536 to 952 s each on 16 vCPUs (AMD EPYC, Intel Xeon).", "melt and quench of the insulator on the channel with PET-MAD, 10 runs (225 atoms): 927 to 1,206 s each on 16 vCPUs (AMD EPYC).", "r²SCAN relaxation of the stack in our DFT code, 10 runs (225 atoms): 258 to 734 s each on 16 vCPUs (AMD EPYC, Intel Xeon)."]}